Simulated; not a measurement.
{"formula": "Y2Al", "space_group": "Pnma", "property": "barrier to an atom's migration", "of": {"atom": "Y", "mechanism": "interstitial", "path": "the easiest"}, "method": {"name": "r²SCAN in a supercell, on paths from nudged elastic bands in the learned potential PET-OMat", "program": "The DFT code, with UPET 0.3.1 and ASE 3.30 for the paths", "known_error": ""}, "notes": ["The barrier is the least energy, above the lowest form of one isolated interstitial, at which the hops that were found join into an endless path. The energy to make the interstitial, its binding to other defects, and zero-point motion are left out.", "The potential's own figures and the hops' lengths come from structures that the learned potential PET-OMat relaxed and DFT didn't. The potential was trained on PBE.", "The limiting hop is that of DFT's path, and needn't be the one that sets the potential's own barrier.", "Within one search, any second potential only recalculates the energies, with no atom moved, and its figures aren't given here.", "An element's sites are numbered in the order in which the structure lists them.", "The search follows a limited number of forms and hops, and can miss a lower path.", "Fixed settings of the search for hops, unless a run says otherwise: BFGS relaxes the defect's forms to 0.015 eV/Å or for 150 steps, whichever comes first. Each hop is first relaxed halfway along, in up to 5 of the roomiest ways past the atoms in between. Only hops that may bear on a barrier, and a few more, get a band, by one of those ways. Another way gets one only if its middle lies below that band's top, so a lower way can be missed. A band starts with 5 to 9 images between its ends, and has springs of 1 eV/Å² and the improved tangent. FIRE moves it to 0.3 eV/Å or for 25 steps, and then, with its top image climbing and looser limits for the others, to 0.04 eV/Å or for 80 steps. A band that passes a resting place is split there. A top image that hasn't settled is then moved on its own, by BFGS. A hop is given up if its ends relax to other places, if over 0.12 eV/Å is left on its top image, or if an atom jumps over 2.2 Å between images. In a larger cell BFGS relaxes each form and saddle to 0.01 eV/Å or for 110 steps, with a saddle kept from moving along its unstable mode, or along its band if none is found. It counts as lost there if its fastest atom's distance to one of its 4 nearest neighbours changes by over 0.3 Å. Any band still running 120 minutes into the search is stopped, and so is any relaxation at 180 minutes.", "Fixed settings of the denser bands in PET-OMat: up to 12 hops that still have no saddle, and may decide the easiest path or the barrier that was asked for, get such bands from two starts, and keep the lower. Those have 7 to 35 images between their ends, whatever number the run has set, and springs of 5 eV/Å². FIRE moves them whole for up to 250 steps, and only then do their top images climb, by BFGS. They are given up 220 minutes into the search, and in this potential the search's other two limits on time are 180 minutes longer than usual.", "Fixed settings of DFT's correction of a hop: it takes up to 10 quasi-Newton steps, which start from the potential's force constants and move no atom over 0.2 Å. They end once the next is predicted to change the energy by under 0.02 eV, or 0.06 after the last that is allowed, and that change is added. A saddle whose first forces reach 0.15 eV/Å (rms) is also tested by a step off it, if any step is left."], "caution": "Some of these results are doubtful; see the notes after them.", "structure": {"cell": {"a": 6.617, "b": 5.105, "c": 9.503}, "sites": [["Y", "4c", 0.0285, 0.25, 0.2068], ["Y", "4c", 0.1867, 0.25, 0.5721], ["Al", "4c", 0.2102, 0.25, 0.8946]], "relaxed_in": "r²SCAN", "starting_structure": "a calculated one from the Materials Project"}, "values": {"barrier_eV": 0.46, "path_crosses_the_crystal": "along b", "hops_calculated_in_DFT": [{"between": "form A and form B", "atoms_move_by_Å": [1.27, 1.19], "saddle_above_the_lowest_form_eV": 0.22}, {"between": "form B and form C", "atoms_move_by_Å": [1.6, 1.49], "saddle_above_the_lowest_form_eV": 0.43}, {"between": "form A and form B", "atoms_move_by_Å": [2.54, 1.27], "saddle_above_the_lowest_form_eV": 0.46}, {"between": "form A and form A", "length_Å": 2.9, "saddle_above_the_lowest_form_eV": 0.46}, {"between": "form A and form C", "atoms_move_by_Å": [2.84, 2.24], "saddle_above_the_lowest_form_eV": 0.46}, {"between": "form C and form C", "length_Å": 2.46, "saddle_above_the_lowest_form_eV": 0.48}, {"between": "form B and form C", "atoms_move_by_Å": [2.89, 1.49], "saddle_above_the_lowest_form_eV": 0.48}, {"between": "form A and form B", "atoms_move_by_Å": [2.43, 2.13, 1.49], "saddle_above_the_lowest_form_eV": 0.57}], "energy_above_the_lowest_form_eV": {"form A": 0.0, "form B": 0.22}, "neighbours_of_the_atom_that_moves_farthest": {"at_the_limiting_saddle": "2 Y at 2.72 to 2.97 Å and 3 Al at 2.85 to 3.23 Å", "nearest_other_atom_there": "Y at 3.35 Å"}, "by_the_learned_potential_alone": {"barrier_without_size_correction_eV": 0.39, "energies_along_the_limiting_hop_without_size_correction_eV": [0.01, 0.28, 0.36, 0.41, 0.43, 0.31, 0.17], "limiting_hop_bows_by_Å": 0.7}}, "ground_state": {"method": "r²SCAN", "program": "dft", "energy_above_hull_meV_per_atom": 0, "magnetic_order": "none"}, "notes_on_the_results": {"notes": ["The supercell has 48 atoms and repeats every 11.6 Å, with the crystal's lattice held. The interstitial is neutral, since the crystal is a metal. PET-MAD was tried first, but didn't reach the saddle of a hop that might decide the barrier.", "As the potential relaxes it in this supercell, without DFT, the interstitial can rest in several forms. Form A is at (0.01, 0.25, 0.93), with 1 Al at 2.72 Å and 4 Y at 2.84 to 3.09 Å (1 atom of Al has moved 1.4 Å). Form B, which is 0.16 eV higher, is a pair of Y atoms 2.76 Å apart, in place of one on a site of Y1. Form C, which is 0.37 eV higher, is at (0.03, 0.56, 0.38), with 3 Y at 2.67 to 3.00 Å and 2 Al at 2.72 to 3.06 Å.", "The barrier isn't corrected for the strain between the defect and its periodic copies, which is often worth 0.1 eV. The potential's correction, from a cell of 288 atoms (20.4 Å), wasn't applied, since its energies shift there against each other by up to 0.42 eV, which is more than strain would explain, so the cell's size may matter more than usual.", "On the potential's interstitial and saddle, r²SCAN found forces of 0.09 eV/Å (rms). Relaxing them in r²SCAN moved atoms by up to 0.18 Å. That took 1 step for the interstitial and 1 step for the saddle.", "Of 35 candidate hops, the potential has a finished band for 27. The search dropped 4 of the 35 beforehand, for lying over about 5 eV halfway or for sliding to another resting place. With no correction for the cell's size, it has the limiting hop's top at 0.43 eV. The lowest hops that this calculation left to the potential are one from form A to form A, in which 2 atoms move together, by 2.87 and 2.84 Å, with its top at 0.64 eV; one from form A to form C, of 3.03 Å, at 0.75 eV; one from form C to form C, in which 2 atoms move together, by 3.59 and 1.80 Å, at 0.76 eV. Those with no finished band include one from form A to form C, in which 2 atoms move, by 2.13 and 1.80 Å, whose roughly relaxed middle lies at 0.48 eV.", "No barrier is given for all three directions, since one candidate hop's saddle wasn't reached or wasn't sought, and the learned potential's rough energy halfway along it, 0.45 eV in this supercell, leaves open that this hop gives a lower path, once 0.26 eV is allowed for that energy's error."]}, "run_times": {"this_property": ["The learned potential PET-MAD, relaxations and nudged elastic bands for an interstitial's hops, then single points of the smaller cell in PET-OMat (49 atoms, at least 12 paths, minima and saddles relaxed again with 289 atoms): 17 min on 16 vCPUs (Intel Xeon).", "The learned potential PET-OMat, relaxations and nudged elastic bands for an interstitial's hops, then single points of the smaller cell in PET-MAD (49 atoms, at least 27 paths, minima and saddles relaxed again with 289 atoms): 20 min on 16 vCPUs (AMD EPYC).", "The learned potential PET-OMat, finite-difference Hessian to precondition DFT's steps, 10 runs (49 atoms): 19 to 26 s each on 4 vCPUs, summing to 3.8 min.", "r²SCAN single point, 22 runs (49 atoms, 45 k-points): 32 s to 2.6 min each on 16 vCPUs, summing to 31 min.", "Together these used 18 vCPU-hours."]}}